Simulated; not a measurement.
{"formula": "AgZn2GaSe4", "space_group": "I-42m", "property": "point defect", "of": {"defect": "Li on Zn's site"}, "method": {"name": "r²SCAN supercell at one k-point, searched from several starting structures in PBEsol, corrected for its size, and set against HSE06's band edges", "program": "VASP 6.6.1, with our DFT code for the band edges and the permittivity, and pydefect 0.10.1 for the correction", "known_error": "Twenty-four acceptors' levels were 0.26 eV from measured ones on average, and mostly too deep; formation energies were 0.5 eV off for Schottky and Frenkel pairs, nearly all in halides, and a like calculation of neutral oxygen vacancies was 0.8 eV off."}, "notes": ["Charges from +1 to −1 were calculated, in a supercell of 48 atoms whose images lie 10.8 Å apart. There, at one mean-value k-point, away from Γ, VASP relaxed eight defect structures with PBEsol, and then, with r²SCAN, the best at each charge that the defect held. A relaxation stops, often at its first step in the second functional, once it is predicted to gain under 4 meV more in the first or 8 meV in the second, and that gain is counted. One that runs out of steps may have up to 50 meV left. The size correction (after Kumagai and Oba) uses a static permittivity of 10.0 to 10.1 by axis.", "Only the nearest neighbours are listed, so longer bonds may be left out.", "The remaining notes are on the crystal's structure and ground state.", "r²SCAN puts Cu's and Ag's filled d levels too high, so such a compound's gap is typically 0.6 to 1.1 eV too narrow, and can close."], "caution": "The crystal's structure or ground state is in some doubt; see the notes after the results.", "values": {"host_band_gap_eV": 1.84, "stable_charges": [0, -1], "transition_levels": [{"charges": "0/-1", "above_valence_band_eV": 0.06, "below_conduction_band_eV": 1.77, "kind": "shallow acceptor"}], "formation_energy_with_fermi_level_at_valence_band_top_eV": {"0": 0.92, "-1": 0.98}, "formation_energy_with_fermi_level_in_mid_gap_eV": 0.07, "growth_for_these_energies": {"favours_the_defect": "most", "chemical_potentials_from_elements_at_0_K_eV": {"Li": -2.27, "Zn": -1.67}, "in_equilibrium_with": ["the phases into which the crystal would decompose, in its place", "solid ZnSe from the Materials Project", "solid AgGaSe₂ from the Materials Project", "solid AgSe₂ (structure by analogy)", "solid Ag₉GaSe₆ from the Materials Project", "solid LiAgGa₂Se₄ from OQMD"]}}, "structure": {"cell": {"a": 5.823, "c": 11.212}, "sites": [["Ag", "2a", 0, 0, 0], ["Zn", "4d", 0, 0.5, 0.25], ["Ga", "2b", 0, 0, 0.5], ["Se", "8i", 0.2346, 0.2346, 0.3707]], "relaxed_in": "r²SCAN", "starting_structure": "a calculated one from the Materials Project"}, "ground_state": {"method": "r²SCAN", "program": "our DFT code", "energy_above_hull_meV_per_atom": 9, "magnetic_order": "none"}, "notes_on_the_results": {"notes": ["Aligned by the mean electrostatic potential, HSE06's valence-band top lies 0.36 eV below r²SCAN's, and its conduction-band bottom 0.22 eV above r²SCAN's, whose gap is 1.25 eV with the supercell's settings. Unless it is said below, a deep level stays put while those edges move, so its depth changes by that edge's shift.", "The level (0/−1) is shallow: no deeper state of its hole was found by a search that began in PBEsol, and a hydrogen-like model with a calculated band mass of 0.48 free-electron masses binds it by roughly 0.064 eV.", "At a charge of −1, it has 4 Se at 2.48 to 2.51 Å, where Zn had 4 Se at 2.47 Å.", "These energies put the crystal 9 meV per atom above its competing phases of other formulas, which is within the functional's error, so it is taken as level with them, which narrows the chemical potentials' range or fixes them.", "With the Fermi level less than 0.85 eV below the conduction-band bottom its energy is below zero, so it would form until it had pushed the Fermi level back.", "The remaining notes are on the crystal's structure and ground state.", "Learned potentials relaxed some other structures of this formula and put them higher, and DFT didn't calculate them, so one may still be lower."]}, "run_times": {"this_property": ["Our DFT code, r²SCAN single point (8 atoms, 75 k-points): 5 s on 4 vCPUs (Intel Xeon 6975P-C).", "Our DFT code, HSE06 single point (8 atoms, 75 k-points): 35 s on 16 vCPUs (AMD EPYC).", "Our DFT code, r²SCAN single point with band energies (8 atoms, 5×5×5 k-mesh, bands at 4 k-points): 9 s on 4 vCPUs (AMD EPYC).", "Our DFT code, r²SCAN DFPT Γ-point phonons, permittivity and Born charges with their ground state (8 atoms, 147 k-points, 8×8×8 k-mesh for the density and further k-points of its own for the field's response): 74 s on 16 vCPUs (AMD EPYC).", "pydefect, finite-size charge corrections, 7 runs: 2 s each on 4 vCPUs (Intel Xeon), summing to 14 s.", "Its runs, timed or not, include those on the perfect crystal, and any on an element, but not those behind its hull of competing phases."]}}